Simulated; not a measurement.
{"formula": "Fe2Ni8Ge", "space_group": "C2/m", "property": "plasma frequency and Fermi velocity", "method": {"name": "r²SCAN", "program": "The DFT code and BoltzTraP2 26.3.1", "known_error": "In our tests on 28 metals, its plasma frequencies missed the measured ones by 13% in the median and were mostly too high, most of all in the magnets Fe and FeSn, at 1.7 and 2.6 times the measured."}, "notes": ["The sums over the Fermi surface are at 300 K, without spin–orbit coupling. The plasma frequency is Drude's, unscreened. All electrons are taken to have one mean free path λ, which isn't calculated. Correlations that make electrons heavier are left out.", "These are the figures of the magnetic order that is given, and can change much with that order.", "The remaining notes are on the crystal's structure and ground state.", "r²SCAN puts the magnetic metals Cr, Fe and Co too low in energy beside many of their compounds, so one that has been made can seem unstable, most of all where that element is among its competing phases.", "r²SCAN can give a metal moments that are too large, or that the real one lacks, and can choose the wrong order."], "caution": "Some of these results are doubtful; see the notes after them.", "values": {"plasma_frequency_eV": 4.83, "rms_fermi_velocity_1e5_m_per_s": 3.79, "resistivity_times_mean_free_path_1e-16_ohm_m2": 10.7, "lowest_plasma_frequency_eV": 4.54, "highest_plasma_frequency_eV": 5.2, "resistivity_times_mean_free_path_along_best_axis_1e-16_ohm_m2": 8.38, "resistivity_times_mean_free_path_along_worst_axis_1e-16_ohm_m2": 12.6, "spin_polarisation_of_current_percent": 75}, "structure": {"cell": {"a": 12.671, "b": 3.552, "c": 5.571, "beta": 105.36}, "sites": [["Fe", "4i", 0.275, 0, 0.354], ["Ni", "4i", 0.0922, 0, 0.4554], ["Ni", "4i", 0.1809, 0, 0.9102], ["Ni", "4i", 0.3599, 0, 0.8129], ["Ni", "4i", 0.4549, 0, 0.276], ["Ge", "2a", 0, 0, 0]], "relaxed_in": "r²SCAN", "starting_structure": "a calculated one from the Alexandria database"}, "ground_state": {"method": "r²SCAN", "program": "dft", "energy_above_hull_meV_per_atom": 60, "magnetic_order": "ferromagnetic"}, "notes_on_the_results": {"notes": ["The plasma frequency is 5.20 eV along b, 4.74 at 32° from [101] and 4.54 at 12° from [10−1], with a root mean square of 4.83.", "The resistivity times λ is 8.38 × 10⁻¹⁶ Ω m² along b, 12.2 at 12° from c and 12.6 at 12° from the normal to the bc plane, with a harmonic mean of 10.7.", "The mean plasma frequency is 4.52 eV for the majority spin and 1.71 eV for the minority spin, which add in squares. In these sums the two spins have 0.18 and 0.51 states per eV and atom, with root-mean-square velocities of 6.96 and 1.56 × 10⁵ m/s. With one relaxation time, the current's spin polarisation is 75%, in favour of the majority spin.", "A check of the slopes at some points suggests that the interpolation makes the plasma frequency about 3% too low."]}, "run_times": {"this_property": ["r²SCAN single point with band energies, 55 runs (11 atoms, 800 k-points, spin-polarised): from 30 s to 71 s (both of those: bands at 381 k-points) on 16 vCPUs, summing to 43 min.", "BoltzTraP2, band interpolation and Boltzmann transport, 3 runs (11 atoms): from 32 s (15 bands, 176 irreducible k-points) to 40 s (16 bands, 1,318 irreducible k-points) on 4 vCPUs (AMD EPYC), summing to 1.8 min.", "BoltzTraP2, band interpolation and Boltzmann transport, 2 runs (11 atoms, 16 bands): 92 s (3,958 irreducible k-points) and 7.2 min (12,564 irreducible k-points) on 32 vCPUs (AMD EPYC).", "Together these used 16 vCPU-hours."]}}